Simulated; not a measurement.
{"formula": "La2Cd2SbPO2", "space_group": "P4mm", "property": "band gap", "method": {"name": "HSE06, without phonons or spin–orbit coupling, but for the values that name the coupling", "program": "dft", "known_error": "In our tests on 150 semiconductors to which it gave 1 to 4 eV, HSE06 missed the measured gap by 0.3 eV on average, and was up to about 1 eV too narrow in ionic ones."}, "notes": ["The change that spin–orbit coupling makes to the gap is from HSE06 made self-consistent with it.", "In our tests on 16 gaps under 4 eV, HSE06 with the coupling was 0.2 eV narrower than measured on average, and it can be 1 eV narrower in an ionic crystal."], "structure": {"cell": {"a": 4.263, "c": 9.474}, "sites": [["La", "1a", 0, 0, 0], ["La", "1b", 0.5, 0.5, 0.2401], ["Cd", "2c", 0.5, 0, 0.6474], ["Sb", "1a", 0, 0, 0.4409], ["P", "1b", 0.5, 0.5, 0.8227], ["O", "2c", 0.5, 0, 0.1211]], "relaxed_in": "r²SCAN", "starting_structure": "a calculated one from the Open Quantum Materials Database"}, "values": {"band_gap_eV": 1.4, "gap_type": "direct", "valence_top_at": "Γ", "conduction_bottom_at": "Γ", "least_direct_gap_eV": 1.4, "band_gap_with_spin_orbit_eV": 1.23, "least_direct_gap_with_spin_orbit_eV": 1.23}, "ground_state": {"method": "r²SCAN", "program": "dft", "energy_above_hull_meV_per_atom": 14, "band_gap_eV": 1.21, "band_gap_with_spin_orbit_eV": 1.06, "magnetic_order": "none"}, "run_times": {"this_property": ["HSE06 single point with band energies (8 atoms, 147 k-points, bands at 6 k-points): 32 s on 16 vCPUs (Intel Xeon).", "HSE06 single point (8 atoms, 32 k-points): 8 s on 16 vCPUs (Intel Xeon).", "HSE06+SOC single point (8 atoms, 32 k-points): 60 s on 16 vCPUs (Intel Xeon).", "Together these used 27 vCPU-minutes."]}}